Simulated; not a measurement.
{"formula": "As2Te3", "space_group": "C2/m", "property": "point defect", "of": {"defect": "Zr on As's site", "site": ["As", "4i", 0.295, 0, 0.8586]}, "method": {"name": "DD-RSH-CAM supercell at one k-point, with the atoms relaxed from where r²SCAN+rVV10 left them after a search in PBEsol, and corrected for its size, with r²SCAN+rVV10's changes of energy in a larger supercell of 100 atoms", "program": "VASP 6.6.1, with our DFT code for the band gap and the permittivities, and pydefect 0.10.1 for the correction", "known_error": "Seventeen donors' levels were 0.19 eV from measured ones on average, but the six deeper than 0.1 eV were 0.4 off and the worst 1.7; those tests had no larger supercell and no relaxation in the hybrid. This method failed a later check on impurities in Ge, which was that check's only host with a gap under 1 eV. It missed 3 of 7 measured levels, and we allowed at most a fifth. With each missed one put at a band edge, it was off by 30% of the gap on average, and a guess of mid-gap by 38%. That leaves out 23 more, which it hadn't settled or hadn't been run for."}, "notes": ["A shallow level's depth isn't the hybrid's own, since the model takes its mass and permittivity from the study in r²SCAN.", "The remaining notes are on the crystal's structure and ground state.", "Without spin–orbit coupling, a narrow gap in r²SCAN+rVV10 of a compound of Sb, Te, Hg or Tl can be too wide as well as too narrow.", "With spin–orbit coupling a gap in r²SCAN+rVV10 is usually too narrow, so it needn't be nearer the real one than the gap without."], "caution": "Some of these results are doubtful; see the notes after them.", "structure": {"cell": {"a": 14.624, "b": 4.022, "c": 9.994, "beta": 94.77}, "sites": [["As", "4i", 0.1179, 0, 0.4386], ["As", "4i", 0.295, 0, 0.8586], ["Te", "4i", 0.1284, 0, 0.9681], ["Te", "4i", 0.2787, 0, 0.336], ["Te", "4i", 0.465, 0, 0.712]], "relaxed_in": "r²SCAN+rVV10", "starting_structure": "a measured one from the Crystallography Open Database"}, "values": {"host_band_gap_eV": 0.63, "stable_charges": [1, 0], "transition_levels": [{"charges": "+1/0", "above_valence_band_eV": 0.63, "below_conduction_band_eV": 0.0, "kind": "shallow donor"}]}, "ground_state": {"method": "r²SCAN+rVV10", "program": "our DFT code", "energy_above_hull_meV_per_atom": 0, "magnetic_order": "none"}, "notes_on_the_results": {"notes": ["Charges from +1 to −3 were calculated, in a supercell of 50 atoms whose images lie 10.0 Å apart. There, at one mean-value k-point, away from Γ, VASP relaxed 44 defect structures with PBEsol, and then, with r²SCAN+rVV10, the best at each charge that the defect held. A relaxation stops, often at its first step in the second functional, once it is predicted to gain under 4 meV more in the first or 8 meV in the second, and that gain is counted. One that runs out of steps may have up to 50 meV left. The size correction (after Kumagai and Oba) uses a static permittivity of 21 to 137 by axis. Each of two sites of As had its own search through the charges. The numbers here are for the site As2, on which the defect costs least in r²SCAN+rVV10, to within 0.05 eV, at a charge of −1.", "VASP then relaxed the perfect cell and five of the defect's structures in DD-RSH-CAM, on the same lattice but without dispersion forces. The perfect cell's atoms moved by up to 0.04 Å, which gained 0.07 eV, and the defect's structures were given the same moves beforehand. The valence-band top is the perfect cell's highest level, moved by r²SCAN's step from its k-point to the true top, and the gap of 0.6 eV is DD-RSH-CAM's by our DFT code. These values leave out spin–orbit coupling, which narrows the ground state's gap by 0.14 eV. DD-RSH-CAM's share of exact exchange falls from 100% at short range to 3% at long range, which is the inverse of the crystal's electronic permittivity, and is half way between at 0.4 Å.", "With r²SCAN+rVV10, VASP also relaxed the states that are stable or nearly so in a larger supercell, of 100 atoms whose images lie 14.6 Å apart, and corrected them likewise. That changed their energies by +0.34 eV at +1, +0.53 eV at 0, +0.59 eV at −1, +0.78 eV at −2 and +0.90 eV at −3. DD-RSH-CAM wasn't run in that cell, and its energies at those charges are given the same changes. A still larger cell might move a level by up to as much again, either way.", "As the Fermi level rises through the gap, the defect's charge goes from +1 to 0. (+1/0) is shallow: no deeper state of its electron was found, and a hydrogen-like model with a calculated band mass of 0.18 free-electron masses binds it by under 0.01 eV. No negative state was found to be stable in the gap (though the crossing (+1/−1) lies only 0.03 eV inside the conduction band).", "Counting from the valence-band top, the study from r²SCAN+rVV10's energies, in HSE06's gap of 0.8 eV, has (+1/−1) at 0.74 eV. That puts (+1/−1) 0.03 eV below HSE06's conduction-band bottom.", "At a charge of +1, it has 6 Te at 2.82 to 2.95 Å, where As had 6 Te at 2.74 to 2.96 Å.", "At a charge of −1 it can rearrange, but the best such structure that was found misses being stable by 0.06 eV where it comes nearest: it has 1 As at 2.83 Å and 6 Te at 2.86 to 3.01 Å, where As had 6 Te at 2.74 to 2.96 Å, and lies 0.6 Å off the site, and one Te atom has moved 0.7 Å off its site.", "The defect's own relaxation in DD-RSH-CAM gained 0.04 eV at +1, 0.02 eV at 0, 0.04 eV at −1, 0.03 eV at −2 and 0.04 eV at −3.", "At a charge of −1 and −3 at least one starting structure didn't settle, or rearranged the whole cell, and is left out. Where Zr has a partly filled d or f shell, its levels are less sure, since its starting structures and spins come from semilocal functionals, and a hybrid too can misplace such a shell.", "The levels on the other site are only for information, and are from r²SCAN+rVV10's energies in the first supercell, counted from HSE06's valence-band top. On As1 it costs 0.45 eV more in mid-gap, and has (+1/0) at 0.68 eV.", "At a charge of 0, −1, −2 and −3 the larger supercell changed the energy by far more than is usual, so the two cells may have relaxed to different structures, and the energies and levels there are less sure. Only the nearest neighbours are listed, so longer bonds may be left out. An element's sites are numbered in the order in which the structure lists them.", "The functionals r²SCAN+rVV10, HSE06 and DD-RSH-CAM agree that this defect can turn positive (a donor level), but not on whether it can also turn negative (an acceptor level): in r²SCAN+rVV10 and HSE06 it is stable at a charge of +1 and −1; in DD-RSH-CAM at +1 and 0. A level counts here however deep it is, and needn't dope the crystal. Further charges may be stable in r²SCAN+rVV10 and HSE06. The one level that can be compared is (+1/−1): r²SCAN+rVV10 and HSE06 put it 96% and 97% of the way up their gaps, and differ by 1% of the gap. These results aren't independent: each hybrid starts from r²SCAN+rVV10's structures and spins and tries no other charge, and r²SCAN+rVV10 takes HSE06's band edges."]}, "run_times": {"this_property": ["Our DFT code, r²SCAN DFPT permittivity and Born charges with their ground state (10 atoms, 120 k-points, 1,120-point k-mesh for the density and further k-points of its own for the field's response): 10 s on one H100 GPU.", "Our DFT code, RPA@r²SCAN dielectric matrix at one q-point with its ground state (10 atoms, 3 k-points, 1,222 empty bands, 150 eV screening cutoff): 33 s on 16 vCPUs (AMD EPYC).", "Our DFT code, DD-RSH-CAM single point (10 atoms, 60 k-points): 5.1 min on 16 vCPUs (AMD EPYC).", "Our DFT code, DD-RSH-CAM's screened stand-in single point with band energies (10 atoms, 60 k-points, bands at 12 k-points): 3.2 min on 16 vCPUs (AMD EPYC).", "Our DFT code, r²SCAN single point, 2 runs (10 atoms): 6 s (40 k-points) and 16 s (120 k-points) on 4 vCPUs.", "Our DFT code, r²SCAN single point with band energies, 2 runs (10 atoms, 96 k-points): 3 s (bands at 26 k-points) and 3 s (bands at 141 k-points) on one H100 GPU.", "Our DFT code, r²SCAN single point with band energies, 2 runs (10 atoms, 96 k-points): 7 s (bands at 86 k-points) and 7 s (bands at 70 k-points) on 16 vCPUs (AMD EPYC).", "Our DFT code, r²SCAN single point with band energies (10 atoms, 81 k-points, bands at 4 k-points): 10 s on 4 vCPUs (Intel Xeon 6975P-C).", "Our DFT code, HSE06 single point with band energies (10 atoms, 60 k-points, bands at 12 k-points): 4.5 min on 16 vCPUs (AMD EPYC).", "Our DFT code, r²SCAN DFPT Γ-point phonons, permittivity and Born charges with their ground state (10 atoms, 120 k-points, 1,120-point k-mesh for the density and further k-points of its own for the field's response): 12 s on one H100 GPU.", "pydefect, finite-size charge corrections, 53 runs: 2 to 4 s each on 4 vCPUs, summing to 2.2 min.", "Its runs, timed or not, include those on the perfect crystal, and the semilocal search for the defect's structures."]}}